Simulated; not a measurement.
{"material": "amorphous C₇₃Si₁₆N₁₁ at 3.245 g/cm³", "family": "covalent amorphous films", "design": {"base": "C", "second": "N", "second_percent": 11, "third": "Si", "third_percent": 16, "fourth": null, "fourth_percent": 0, "packing": 103}, "nominal_atomic_percent": {"C": 73.0, "N": 11.0, "Si": 16.0}, "method": "One cell of this glass, which learned potentials quenched from the melt and DFT then relaxed. One cell's values scatter about the glass's. Springs hindered gas molecules from forming while it was hot, and where there is Si they also hinder any O from bonding to C or H. The density is an input. So fast a quench leaves far more dangling bonds than a real film has, and the composition may really crystallise or unmix. VASP then calculated the cells in r²SCAN+rVV10 at one k-point, without spin. A cell counts as relaxed if no force is over 0.15 eV/Å. A learned potential proposes how the ions follow a strain or a field, and directions in which it slides are pinned. That can leave one cell's modulus a fifth too high. The moduli are Voigt's averages, an upper bound. Neighbours are counted within 0.4 Å of the sum of their covalent radii but not across four-membered rings, and their means are over the atoms other than hydrogen. The mean bond length averages each kind of bond's median, and leaves out bonds to hydrogen. The formation energy is from the elements' crystals and molecules, whose runs had their own cutoff and k-meshes, with no correction. The electrons' responses are plain r²SCAN's. The spectrum is of independent electrons on a finer mesh, with the empty bands raised by HSE06's shift. The index is at 633 nm, from ε∞ in a finite field, with that spectrum's dispersion. A defect's absorption can pull a cell's index below √ε∞.", "check_against_measurements": {"summary": "Against measurements on deposited films, at their measured densities, this method's mean error, and its root-mean-square error in a change, were: Young's modulus 15% high and 31% (9 cases, and 4 with no value); index 31% high and 76% (10 cases, and 7 with no value); dielectric constant κ 4% low and 23% (13 cases, and 1 with no value). Over amorphous materials of all sorts, they were 1% high and 2% for 50 bond lengths, and 1% high and 13% for 53 coordination numbers. The index did no better than predicting no change. No formation energy or thermal conductivity was compared.", "properties": {"Young's modulus": {"bar": "missed, with an error in a change of 31%, against a bar of 22% and 143% for predicting no change", "least_change_taken_as_resolved": "37%"}, "dielectric constant κ": {"bar": "missed, with an error in a change of 23%, against a bar of 15% and 40% for predicting no change", "least_change_taken_as_resolved": "27%"}, "mean bond length": {"bar": "missed, with an error in a change of 2.7% among films, against a bar of 2% and 22% for predicting no change", "least_change_taken_as_resolved": "4%"}, "mean coordination number": {"bar": "missed, with an error in a change of 13% (15% among films), against a bar of 10% and 69% for predicting no change", "least_change_taken_as_resolved": "17%"}}, "failed": {"refractive index": "an error in a change of 76%, against a bar of 3.5% and 18% for predicting no change"}}, "caution": "Some of these results are doubtful; see the notes after them.", "atoms_in_the_cell": {"C": 74, "N": 12, "Si": 16}, "density_g_per_cm3": 3.245, "youngs_modulus_gpa": 535.647, "mean_coordination": 3.824, "mean_bond_length_angstrom": 1.649, "formation_energy_ev_per_atom": 0.347, "pressure_gpa": 9.103, "bulk_modulus_gpa": 291.158, "shear_modulus_gpa": 224.424, "hse06_gap_between_levels_at_gamma_ev": 1.483, "failures": ["It gave no response to a field. The electrons didn't reach self-consistency."], "structure_from_the_learned_potential": {"cubic_cell_side_angstrom": 9.169, "positions_angstrom": {"C": [[1.666, 8.534, 2.894], [7.428, 6.607, 5.585], [0.975, 7.594, 1.892], [5.043, 3.184, 8.88], [2.537, 8.657, 5.283], [6.476, 7.495, 1.175], [0.403, 8.06, 8.55], [7.854, 0.451, 1.153], [1.062, 8.982, 7.495], [1.842, 6.679, 6.761], [6.513, 0.662, 0.353], [1.921, 6.367, 1.667], [3.103, 6.385, 3.724], [6.54, 1.383, 8.17], [1.481, 8.389, 4.313], [8.721, 7.344, 2.168], [8.714, 5.738, 5.766], [1.131, 8.212, 0.548], [6.044, 6.099, 6.066], [4.43, 6.888, 1.576], [3.646, 1.466, 1.572], [5.566, 7.538, 2.418], [7.68, 3.54, 8.903], [5.865, 8.022, 7.868], [8.89, 2.619, 8.96], [9.045, 1.485, 0.565], [4.024, 0.096, 3.48], [7.873, 7.995, 1.044], [3.216, 6.888, 2.373], [9.126, 0.504, 6.621], [2.857, 5.794, 6.005], [4.47, 6.129, 8.307], [3.323, 8.507, 7.612], [5.037, 0.083, 5.806], [5.915, 6.952, 3.792], [0.339, 5.295, 8.077], [2.368, 0.457, 8.235], [3.308, 1.48, 3.113], [6.459, 2.944, 8.224], [0.15, 8.225, 4.569], [5.423, 9.066, 2.786], [2.917, 1.934, 8.354], [5.832, 6.524, 7.595], [8.115, 7.651, 8.686], [3.336, 9.099, 1.233], [7.269, 8.367, 7.533], [4.337, 4.154, 0.549], [7.149, 6.089, 8.527], [2.062, 0.123, 0.482], [7.373, 0.65, 7.117], [3.882, 9.045, 4.94], [2.985, 3.764, 0.93], [5.124, 1.091, 7.823], [4.35, 2.034, 8.318], [3.077, 8.43, 2.555], [2.647, 2.296, 0.679], [4.881, 5.689, 0.591], [3.553, 7.374, 8.592], [5.19, 6.58, 4.918], [3.802, 6.376, 4.894], [4.252, 8.053, 0.565], [2.168, 8.164, 6.633], [6.383, 0.604, 5.711], [8.262, 7.988, 3.535], [6.427, 6.016, 0.735], [2.505, 2.993, 7.3], [7.297, 6.916, 4.121], [1.328, 1.404, 1.043], [4.77, 8.954, 7.235], [7.724, 7.834, 6.26], [5.733, 8.377, 0.185], [8.041, 4.903, 8.213], [8.755, 8.538, 5.788], [0.51, 6.041, 6.845]], "N": [[2.49, 2.361, 5.913], [6.92, 5.233, 1.825], [7.554, 3.94, 4.405], [0.202, 5.502, 4.457], [6.509, 2.566, 2.358], [4.87, 3.447, 4.599], [9.142, 4.106, 2.26], [6.893, 1.283, 4.62], [2.031, 3.92, 3.693], [6.491, 3.294, 6.804], [0.128, 3.258, 6.202], [0.39, 1.868, 3.98]], "Si": [[3.293, 2.819, 4.388], [0.841, 3.537, 7.78], [6.363, 2.809, 4.047], [7.536, 3.711, 1.526], [0.813, 1.81, 5.658], [1.901, 5.428, 4.524], [1.879, 6.448, 8.825], [5.313, 4.269, 6.066], [5.455, 1.414, 1.59], [7.239, 0.368, 3.143], [3.583, 4.687, 7.301], [1.732, 4.56, 1.991], [8.165, 5.724, 2.954], [1.461, 1.174, 2.861], [7.853, 4.15, 6.218], [0.1, 3.617, 3.99]]}}, "structure_relaxed_by_dft": {"cubic_cell_side_angstrom": 9.169, "positions_angstrom": {"C": [[1.67, 8.545, 2.898], [7.446, 6.571, 5.601], [0.977, 7.618, 1.899], [5.041, 3.193, 8.863], [2.558, 8.628, 5.3], [6.479, 7.501, 1.182], [0.409, 8.066, 8.563], [7.845, 0.442, 1.154], [1.075, 8.991, 7.493], [1.872, 6.625, 6.797], [6.517, 0.652, 0.352], [1.919, 6.388, 1.647], [3.101, 6.381, 3.71], [6.54, 1.379, 8.182], [1.492, 8.371, 4.322], [8.727, 7.366, 2.175], [8.733, 5.704, 5.749], [1.12, 8.244, 0.56], [6.046, 6.085, 6.069], [4.437, 6.893, 1.584], [3.638, 1.482, 1.564], [5.57, 7.544, 2.425], [7.667, 3.547, 8.895], [5.863, 8.018, 7.876], [8.865, 2.631, 8.99], [9.042, 1.492, 0.575], [4.012, 0.106, 3.482], [7.877, 8.003, 1.05], [3.209, 6.904, 2.361], [9.116, 0.498, 6.628], [2.86, 5.745, 5.983], [4.462, 6.143, 8.312], [3.326, 8.511, 7.624], [5.054, 0.085, 5.817], [5.922, 6.957, 3.796], [0.283, 5.33, 8.084], [2.368, 0.465, 8.229], [3.323, 1.481, 3.115], [6.452, 2.935, 8.217], [0.165, 8.221, 4.572], [5.414, 9.063, 2.792], [2.913, 1.93, 8.34], [5.831, 6.526, 7.6], [8.111, 7.643, 8.696], [3.341, 9.113, 1.235], [7.272, 8.368, 7.543], [4.345, 4.165, 0.511], [7.129, 6.099, 8.524], [2.07, 0.145, 0.483], [7.363, 0.651, 7.107], [3.87, 9.038, 4.944], [2.948, 3.79, 0.863], [5.122, 1.08, 7.834], [4.345, 2.017, 8.321], [3.079, 8.435, 2.555], [2.636, 2.308, 0.661], [4.883, 5.696, 0.589], [3.564, 7.399, 8.614], [5.192, 6.585, 4.909], [3.8, 6.339, 4.868], [4.264, 8.067, 0.578], [2.175, 8.139, 6.654], [6.353, 0.644, 5.73], [8.278, 7.992, 3.546], [6.416, 6.028, 0.734], [2.519, 2.995, 7.286], [7.315, 6.903, 4.132], [1.329, 1.42, 1.034], [4.773, 8.942, 7.24], [7.771, 7.795, 6.296], [5.74, 8.385, 0.191], [8.017, 4.907, 8.195], [8.763, 8.516, 5.807], [0.513, 5.994, 6.829]], "N": [[2.478, 2.386, 5.892], [6.916, 5.251, 1.826], [7.563, 3.913, 4.41], [0.21, 5.46, 4.457], [6.505, 2.561, 2.351], [4.869, 3.486, 4.593], [9.12, 4.135, 2.24], [6.853, 1.284, 4.609], [2.049, 3.903, 3.638], [6.491, 3.261, 6.793], [0.11, 3.22, 6.283], [0.371, 1.884, 3.976]], "Si": [[3.303, 2.83, 4.379], [0.861, 3.557, 7.814], [6.348, 2.815, 4.039], [7.496, 3.72, 1.519], [0.798, 1.818, 5.656], [1.912, 5.399, 4.491], [1.935, 6.465, 8.831], [5.331, 4.265, 6.073], [5.442, 1.419, 1.569], [7.214, 0.357, 3.163], [3.602, 4.656, 7.313], [1.737, 4.554, 1.958], [8.174, 5.746, 2.932], [1.455, 1.182, 2.865], [7.855, 4.122, 6.226], [0.079, 3.615, 3.944]]}}, "notes_on_the_results": {"known_limit": "A later test found that the cells of amorphous C₇₃Si₁₆N₁₁ at 3.245 g/cm³ (a packing of 103) have partly unmixed. On average, C is 93% of the atoms in a cell's richer half and 50% in the other, where a random mix would give about 80% and 66%. The means over the cells may therefore depend on their size, and needn't be a uniform film's. "}, "run_times": ["melt and quenches on learned NEPs in LAMMPS, and an anneal on PET-MAD-S 1.6, 6 runs (97 to 102 atoms): 3,452 to 7,066 s each on 4 vCPUs (AMD EPYC, Intel Xeon).", "r²SCAN+rVV10 relaxation in VASP, 5 runs (97 to 102 atoms): 340 to 660 s each on 16 vCPUs (AMD EPYC).", "r²SCAN response to a field in VASP (97 atoms): 588 s on 16 vCPUs (AMD EPYC).", "r²SCAN+rVV10 force constants in VASP (97 atoms): 443 s on 16 vCPUs (AMD EPYC).", "r²SCAN+rVV10 elastic constants in VASP, 5 runs (97 to 102 atoms): 349 to 713 s each on 16 vCPUs (AMD EPYC, Intel Xeon).", "HSE06 levels in VASP, 3 runs (97 to 102 atoms): 55 to 61 s each on 16 vCPUs (AMD EPYC).", "r²SCAN optical spectrum in VASP, 3 runs (97 to 102 atoms): 165 to 375 s each on 16 vCPUs (AMD EPYC, Intel Xeon).", "r²SCAN response to a field in VASP, with no result, 2 runs: 30 to 3,267 s each on 16 vCPUs (AMD EPYC)."]}